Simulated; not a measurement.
{"formula": "ZrSnS3", "space_group": "Pnma", "property": "a calculation that gave no result", "of": "relaxed structure and ground state", "method": {"name": "OFR2", "program": "VASP 6.6.1", "in_general": "The crystal is relaxed with density functional theory in VASP, a plane-wave PAW code, using OFR2, a meta-GGA functional that takes the density's Laplacian in place of the orbitals' kinetic energy, with spin. DFT starts from a learned potential's guess (PET-MAD or PET-OMat) where that lies near the starting structure, and from the starting structure too where the guess goes far. A few collinear magnetic orders are tried wherever a moment survives, and the relaxation keeps the starting symmetry unless such an order lowers it. All this is at 0 K, for perfectly ordered crystals, without zero-point energy, spin–orbit coupling, a Hubbard U or long-range dispersion forces. VASP gives the energies, forces and stresses, and our own optimiser moves the atoms and the cell, with the stress corrected for the finite cutoff. In our tests 14 of 17 magnets with up to four atoms gave a result, for 4 to 38 core-hours each, and most larger ones hadn't after three hours on 16 CPUs. Its stress missed its energy's slope by enough to move the volumes of elemental H, Mn and Fe by 4 to 5%, and its forces on Zr were noisy by up to 0.08 eV/Å. Two elements that it doesn't take here converged in it to energies that seem too low by over 0.1 eV per atom, and a compound could do the same."}, "notes": ["Its times may leave out other runs that it had begun."], "structure": {"relaxed_in": null, "starting_structure": "a measured one from the Crystallography Open Database", "before_relaxation": {"space_group": "Pnma", "cell": {"a": 9.188, "b": 3.717, "c": 13.839}, "sites": [["Zr", "4c", 0.1638, 0.25, 0.0495], ["Sn", "4c", 0.0367, 0.25, 0.6715], ["S", "4c", 0.0123, 0.25, 0.8924], ["S", "4c", 0.1682, 0.25, 0.4918], ["S", "4c", 0.2742, 0.25, 0.2166]]}}, "notes_on_the_results": {"notes": ["The electrons did not reach self-consistency."]}, "run_times": {"this_calculation": ["VASP, OFR2 single point, 2 runs (20 atoms, 12 k-points, spin-polarised, light settings): 86 to 89 min each on 4 vCPUs (AMD EPYC).", "The learned potential PET-OMat, finite-difference Hessian to precondition DFT's relaxation, 6 runs (20 atoms): 10 to 13 s each on 4 vCPUs (AMD EPYC), summing to 70 s.", "VASP, OFR2 relaxation, with its SCF unconverged, 2 runs (20 atoms, 12 k-points): 23 to 28 min each on 16 vCPUs.", "VASP, check of an input that wasn't run, unfinished: 1 s on 16 vCPUs (Intel Xeon).", "VASP, OFR2 relaxation, unconverged, 3 runs (20 atoms, 26 steps): from 68 min (8 k-points) to 3.1 h (48 k-points) on 16 vCPUs, summing to 5.8 h.", "VASP, OFR2 relaxation, 2 runs (20 atoms): 74 min (8 k-points, 20 steps) and 89 min (12 k-points, 22 steps) on 16 vCPUs (AMD EPYC).", "Together these used 162 vCPU-hours."]}}